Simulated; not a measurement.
{"formula": "Pd3Zn4", "space_group": "Immm", "property": "electric field gradients and quadrupole couplings", "method": {"name": "r²SCAN", "program": "our DFT code", "known_error": "In our tests on 74 crystals, 83 quadrupole couplings of various elements lay typically 10% from the measured ones, and within 25% four times in five, though small ones can be far off."}, "notes": ["The gradients are for atoms at rest. Vzz is the tensor's principal value of largest size. A coupling is the size of eQVzz/h, for the isotope's tabulated quadrupole moment Q (Stone, IAEA, INDC(NDS)-0833, 2021). A site's number counts its element's sites in the structure's order."], "caution": "Some of these results are doubtful; see the notes after them.", "structure": {"cell": {"a": 2.901, "b": 3.314, "c": 20.261}, "sites": [["Pd", "2a", 0, 0, 0], ["Pd", "4i", 0, 0, 0.1444], ["Zn", "4i", 0, 0, 0.2851], ["Zn", "4i", 0, 0, 0.4281]], "relaxed_in": "r²SCAN", "starting_structure": "a calculated one from the Alexandria database"}, "values": {"sites": {"Pd1": {"Vzz_1e21_V_per_m2": 4.28, "asymmetry": 0.2, "isotope": "105Pd", "quadrupole_coupling_size_MHz": 68.3, "highest_NQR_line_MHz": 20.3}, "Pd2": {"Vzz_1e21_V_per_m2": 3.63, "asymmetry": 0.06, "isotope": "105Pd", "quadrupole_coupling_size_MHz": 57.9, "highest_NQR_line_MHz": 17.4}, "Zn1": {"Vzz_1e21_V_per_m2": -0.95, "asymmetry": 0.73, "Vzz_axis": "along c (along its bonds to Pd and Zn)", "isotope": "67Zn", "quadrupole_coupling_size_MHz": 2.8, "highest_NQR_line_MHz": 0.775}, "Zn2": {"Vzz_1e21_V_per_m2": -1.55, "asymmetry": 0.19, "Vzz_axis": "along b", "isotope": "67Zn", "quadrupole_coupling_size_MHz": 4.56, "highest_NQR_line_MHz": 1.36}}}, "ground_state": {"method": "r²SCAN", "program": "our DFT code", "energy_above_hull_meV_per_atom": 15, "magnetic_order": "none"}, "notes_on_the_results": {"notes": ["The gradient at Pd1 and Pd2 is what is left of large parts that cancel. In our repeats of gradients over 0.3 × 10²¹ V/m² that passed our other checks, our DFT code's and VASP's sizes differed by over a quarter at 3 of 36 sites of Pd and 12 of 55 of Pt.", "At Pd1 and Pd2, a coarser mesh of k-points may change the gradient by up to a quarter, or by 0.04 × 10²¹ V/m² where it is small."]}, "run_times": {"this_property": ["Our DFT code, r²SCAN single point with electric field gradients, 2 runs (7 atoms): 17 s (2,304 k-points) and 29 s (4,096 k-points) on 16 vCPUs (AMD EPYC)."]}}